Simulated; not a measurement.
{"formula": "Y8GeSi3Se4", "space_group": "R-3m", "property": "Bader charges", "method": {"name": "r²SCAN, with Bader's analysis of the density", "program": "our DFT code", "known_error": "In our tests on over 100 crystals, our DFT code's and VASP's mean charges of an element differed by 0.01 e in the median, and by about 0.3 e at most, in perchlorates, where our DFT code's match a calculation with all the electrons."}, "notes": ["A Bader charge is not an oxidation state: in a salt it's usually smaller, and in an alloy it also counts how the atoms share the space.", "Our own script averages the atoms' charges, and gives any maximum of the density on a bond between two like atoms of a non-metal or metalloid to those atoms.", "Electrons between the atoms, as in an electride, count as an atom's unless the density has a maximum there."], "structure": {"cell": {"a": 8.237, "c": 20.402}, "sites": [["Y", "6c", 0, 0, 0.2551], ["Y", "18h", 0.1664, 0.8336, 0.5884], ["Ge", "3a", 0, 0, 0], ["Si", "9e", 0.5, 0, 0], ["Se", "3b", 0, 0, 0.5], ["Se", "9d", 0.5, 0, 0.5]], "relaxed_in": "r²SCAN", "starting_structure": "a calculated one from the Alexandria database"}, "values": {"mean_charges_e": {"Y": 1.76, "Ge": -2.04, "Si": -2.06, "Se": -1.47}, "mean_basin_volumes_Å3": {"Y": 16.1, "Ge": 34.3, "Si": 34.3, "Se": 33.3}}, "ground_state": {"method": "r²SCAN", "program": "our DFT code", "energy_above_hull_meV_per_atom": 25, "magnetic_order": "none"}, "run_times": {"this_property": ["Our DFT code, r²SCAN single point with Bader charges (16 atoms, 8×8×8 k-mesh): 25 s on 16 vCPUs (AMD EPYC)."]}}